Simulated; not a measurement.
{"series": "on several surfaces: first Hf(NEt₂)₄ binds at X–H and loses NEt₂ as HNEt₂; and in this step the grafted group loses NEt₂ as HNEt₂ to another X–H", "what_changes": "the surface", "about": "These values are gathered from the members' own records, and the series may have further members that aren't given here. A pair of members is compared in the methods that have both. The methods disagree on it if two put it in opposite orders, each by more than any stated margin, and it's otherwise too close to tell if one is within that margin. Signs are counted likewise. A percentage is null where the mean size is within the margin. Agreement between methods doesn't show that they're right.", "quantities": [{"quantity": "the barrier from the lowest earlier minimum on the surface to the saddle, in eV", "methods_and_checks": ["Plane-wave PAW DFT on slabs in the DFT code, with no zero-point terms. A learned potential proposed the structures, r²SCAN+rVV10 converged them, and any other method is a single point on those. This sort of step missed our check against measurements. Against 4 measured apparent activation energies, of silanes with silica's OH and of water with Al–CH₃, with zero-point terms added, r²SCAN+rVV10 was off by 0.27 eV on average (31% of their mean size), and too low in 2. On the same structures the error was 0.26 eV (30%) in HSE06-D3(BJ), 0.28 eV (33%) in rev-vdW-DF2, 0.48 eV (56%) in RPBE. Of 5 differences over 0.3 eV between those cases, r²SCAN+rVV10 had the right sign in 3, and was off by 0.45 eV (55%) on average. One reference was measured in supercritical CO₂, and one is our slope through two measured rates. No barrier of a metal precursor, or on a nitride, was checked. As a rough test of energies, one molecule's ligand exchanges in r²SCAN+rVV10 released this share of a whole cycle's measured heat, which includes the film's condensation: 72% for Al₂O₃. RPBE has no dispersion term, so can put a state that dispersion binds, as it does a large adsorbed molecule, far too high. The methods' agreement is therefore also counted without it."], "members": [{"member": "amorphous SiO₂ with 4.1 OH per nm²", "note": "Its own record lists a doubt. Its step draws two distant sites together, and its energies may be far lower at a closer pair. Its first exchange was kept to paired silanols, and so may be at another site than that exchange's own record has. It lies at whichever site of one amorphous patch its own search chose, so a difference from another member can be that of their sites.", "r²SCAN+rVV10": 0.12, "HSE06-D3(BJ)": 0.21, "rev-vdW-DF2": 0.22, "RPBE": 0.65, "ωB97M-V": 0.16}, {"member": "hydroxylated monoclinic HfO₂(-111), with 2.3 terminal OH and 2.3 bridging OH per nm²", "note": "Its own record lists a doubt. Its path starts with a bond already parted, so its barrier may be only a later part's. Its largest rise ends at a product far above its lowest.", "r²SCAN+rVV10": 0.71, "HSE06-D3(BJ)": 0.77, "rev-vdW-DF2": 0.59, "RPBE": 0.45, "ωB97M-V": 0.84}], "agreement": {"margin": 0.03, "all methods but RPBE": {"on_each_member's_sign": {"agree": 2, "disagree": 0}, "on_each_pair's_order": {"agree": 1, "disagree": 0}}, "all methods": {"on_each_member's_sign": {"agree": 2, "disagree": 0}, "on_each_pair's_order": {"agree": 0, "disagree": 1}}, "HSE06-D3(BJ) against r²SCAN+rVV10": {"on_each_member's_sign": {"agree": 2, "disagree": 0}, "on_each_pair's_order": {"agree": 1, "disagree": 0}, "mean_difference": 0.075, "mean_absolute_difference_as_percent_of_the_mean_size": 18.1, "mean_absolute_difference_in_changes_between_members_as_percent_of_their_mean_size": 5.1}, "rev-vdW-DF2 against r²SCAN+rVV10": {"on_each_member's_sign": {"agree": 2, "disagree": 0}, "on_each_pair's_order": {"agree": 1, "disagree": 0}, "mean_difference": -0.01, "mean_absolute_difference_as_percent_of_the_mean_size": 26.5, "mean_absolute_difference_in_changes_between_members_as_percent_of_their_mean_size": 37.3}, "ωB97M-V against r²SCAN+rVV10": {"on_each_member's_sign": {"agree": 2, "disagree": 0}, "on_each_pair's_order": {"agree": 1, "disagree": 0}, "mean_difference": 0.085, "mean_absolute_difference_as_percent_of_the_mean_size": 20.5, "mean_absolute_difference_in_changes_between_members_as_percent_of_their_mean_size": 15.3}, "RPBE against r²SCAN+rVV10": {"on_each_member's_sign": {"agree": 2, "disagree": 0}, "on_each_pair's_order": {"agree": 0, "disagree": 1}, "mean_difference": 0.135, "mean_absolute_difference_as_percent_of_the_mean_size": 95.2, "mean_absolute_difference_in_changes_between_members_as_percent_of_their_mean_size": 133.9}}}, {"quantity": "the largest rise on the whole way from the reactants to the products, any desorption included, in eV", "methods_and_checks": ["Plane-wave PAW DFT on slabs in the DFT code, with no zero-point terms. A learned potential proposed the structures, r²SCAN+rVV10 converged them, and any other method is a single point on those. This sort of step missed our check against measurements. Against 4 measured apparent activation energies, of silanes with silica's OH and of water with Al–CH₃, with zero-point terms added, r²SCAN+rVV10 was off by 0.27 eV on average (31% of their mean size), and too low in 2. On the same structures the error was 0.26 eV (30%) in HSE06-D3(BJ), 0.28 eV (33%) in rev-vdW-DF2, 0.48 eV (56%) in RPBE. Of 5 differences over 0.3 eV between those cases, r²SCAN+rVV10 had the right sign in 3, and was off by 0.45 eV (55%) on average. One reference was measured in supercritical CO₂, and one is our slope through two measured rates. No barrier of a metal precursor, or on a nitride, was checked. As a rough test of energies, one molecule's ligand exchanges in r²SCAN+rVV10 released this share of a whole cycle's measured heat, which includes the film's condensation: 72% for Al₂O₃. RPBE has no dispersion term, so can put a state that dispersion binds, as it does a large adsorbed molecule, far too high. The methods' agreement is therefore also counted without it."], "members": [{"member": "amorphous SiO₂ with 4.1 OH per nm²", "note": "Its own record lists a doubt. Its step draws two distant sites together, and its energies may be far lower at a closer pair. Its first exchange was kept to paired silanols, and so may be at another site than that exchange's own record has. It lies at whichever site of one amorphous patch its own search chose, so a difference from another member can be that of their sites.", "r²SCAN+rVV10": 0.59, "HSE06-D3(BJ)": 0.55, "rev-vdW-DF2": 0.49, "RPBE": 0.65, "ωB97M-V": 0.69}, {"member": "hydroxylated monoclinic HfO₂(-111), with 2.3 terminal OH and 2.3 bridging OH per nm²", "note": "Its own record lists a doubt. Its path starts with a bond already parted, so its barrier may be only a later part's. Its largest rise ends at a product far above its lowest.", "r²SCAN+rVV10": 1.22, "HSE06-D3(BJ)": 1.25, "rev-vdW-DF2": 0.96, "RPBE": 0.45, "ωB97M-V": 1.43}], "agreement": {"margin": 0.03, "all methods but RPBE": {"on_each_member's_sign": {"agree": 2, "disagree": 0}, "on_each_pair's_order": {"agree": 1, "disagree": 0}}, "all methods": {"on_each_member's_sign": {"agree": 2, "disagree": 0}, "on_each_pair's_order": {"agree": 0, "disagree": 1}}, "HSE06-D3(BJ) against r²SCAN+rVV10": {"on_each_member's_sign": {"agree": 2, "disagree": 0}, "on_each_pair's_order": {"agree": 1, "disagree": 0}, "mean_difference": -0.005, "mean_absolute_difference_as_percent_of_the_mean_size": 3.9, "mean_absolute_difference_in_changes_between_members_as_percent_of_their_mean_size": 11.1}, "rev-vdW-DF2 against r²SCAN+rVV10": {"on_each_member's_sign": {"agree": 2, "disagree": 0}, "on_each_pair's_order": {"agree": 1, "disagree": 0}, "mean_difference": -0.18, "mean_absolute_difference_as_percent_of_the_mean_size": 19.9, "mean_absolute_difference_in_changes_between_members_as_percent_of_their_mean_size": 25.4}, "ωB97M-V against r²SCAN+rVV10": {"on_each_member's_sign": {"agree": 2, "disagree": 0}, "on_each_pair's_order": {"agree": 1, "disagree": 0}, "mean_difference": 0.155, "mean_absolute_difference_as_percent_of_the_mean_size": 17.1, "mean_absolute_difference_in_changes_between_members_as_percent_of_their_mean_size": 17.5}, "RPBE against r²SCAN+rVV10": {"on_each_member's_sign": {"agree": 2, "disagree": 0}, "on_each_pair's_order": {"agree": 0, "disagree": 1}, "mean_difference": -0.355, "mean_absolute_difference_as_percent_of_the_mean_size": 45.9, "mean_absolute_difference_in_changes_between_members_as_percent_of_their_mean_size": 131.7}}}, {"quantity": "the reaction energy, in eV", "methods_and_checks": ["Plane-wave PAW DFT on slabs in the DFT code, with no zero-point terms. A learned potential proposed the structures, r²SCAN+rVV10 converged them, and any other method is a single point on those. This sort of step missed our check against measurements. Against 4 measured apparent activation energies, of silanes with silica's OH and of water with Al–CH₃, with zero-point terms added, r²SCAN+rVV10 was off by 0.27 eV on average (31% of their mean size), and too low in 2. On the same structures the error was 0.26 eV (30%) in HSE06-D3(BJ), 0.28 eV (33%) in rev-vdW-DF2, 0.48 eV (56%) in RPBE. Of 5 differences over 0.3 eV between those cases, r²SCAN+rVV10 had the right sign in 3, and was off by 0.45 eV (55%) on average. One reference was measured in supercritical CO₂, and one is our slope through two measured rates. No barrier of a metal precursor, or on a nitride, was checked. As a rough test of energies, one molecule's ligand exchanges in r²SCAN+rVV10 released this share of a whole cycle's measured heat, which includes the film's condensation: 72% for Al₂O₃. RPBE has no dispersion term, so can put a state that dispersion binds, as it does a large adsorbed molecule, far too high. The methods' agreement is therefore also counted without it."], "members": [{"member": "amorphous SiO₂ with 4.1 OH per nm²", "note": "Its own record lists a doubt. Its step draws two distant sites together, and its energies may be far lower at a closer pair. Its first exchange was kept to paired silanols, and so may be at another site than that exchange's own record has. It lies at whichever site of one amorphous patch its own search chose, so a difference from another member can be that of their sites.", "r²SCAN+rVV10": -0.2, "HSE06-D3(BJ)": -0.17, "rev-vdW-DF2": -0.16, "RPBE": -0.99, "ωB97M-V": -0.21}, {"member": "hydroxylated monoclinic HfO₂(-111), with 2.3 terminal OH and 2.3 bridging OH per nm²", "note": "Its own record lists a doubt. Its path starts with a bond already parted, so its barrier may be only a later part's. Its largest rise ends at a product far above its lowest.", "r²SCAN+rVV10": 0.6, "HSE06-D3(BJ)": 0.58, "rev-vdW-DF2": 0.35, "RPBE": -1.48, "ωB97M-V": 0.73}], "agreement": {"margin": 0.03, "all methods but RPBE": {"on_each_member's_sign": {"agree": 2, "disagree": 0}, "on_each_pair's_order": {"agree": 1, "disagree": 0}}, "all methods": {"on_each_member's_sign": {"agree": 1, "disagree": 1}, "on_each_pair's_order": {"agree": 0, "disagree": 1}}, "HSE06-D3(BJ) against r²SCAN+rVV10": {"on_each_member's_sign": {"agree": 2, "disagree": 0}, "on_each_pair's_order": {"agree": 1, "disagree": 0}, "mean_difference": 0.005, "mean_absolute_difference_as_percent_of_the_mean_size": 6.3, "mean_absolute_difference_in_changes_between_members_as_percent_of_their_mean_size": 6.3}, "rev-vdW-DF2 against r²SCAN+rVV10": {"on_each_member's_sign": {"agree": 2, "disagree": 0}, "on_each_pair's_order": {"agree": 1, "disagree": 0}, "mean_difference": -0.105, "mean_absolute_difference_as_percent_of_the_mean_size": 36.2, "mean_absolute_difference_in_changes_between_members_as_percent_of_their_mean_size": 36.2}, "ωB97M-V against r²SCAN+rVV10": {"on_each_member's_sign": {"agree": 2, "disagree": 0}, "on_each_pair's_order": {"agree": 1, "disagree": 0}, "mean_difference": 0.06, "mean_absolute_difference_as_percent_of_the_mean_size": 17.5, "mean_absolute_difference_in_changes_between_members_as_percent_of_their_mean_size": 17.5}, "RPBE against r²SCAN+rVV10": {"on_each_member's_sign": {"agree": 1, "disagree": 1}, "on_each_pair's_order": {"agree": 0, "disagree": 1}, "mean_difference": -1.44, "mean_absolute_difference_as_percent_of_the_mean_size": 358.8, "mean_absolute_difference_in_changes_between_members_as_percent_of_their_mean_size": 161.2}}}]}